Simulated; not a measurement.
{"formula": "Sc6In3Ga", "space_group": "P2_1/m", "property": "orbital make-up of the electronic states", "method": {"name": "r²SCAN, with Löwdin's projections of the states", "program": "our DFT code", "known_error": "In our tests on 61 crystals, our DFT code and VASP agreed within 0.05 eV on a centre and 1 point on a share nine times in ten, but another choice of orbitals often changes a share by 10 to 60% of itself, and typically moves a centre by 0.1 eV, or by 0.3 for an early metal's d and 0.7 for a metal's p."}, "notes": ["Our DFT code projects the states on free atoms' orbitals, made orthogonal by Löwdin's method, and our own script averages over energy, so counts and shares are approximate.", "A shell's centre is the mean energy of the middle 80% of its filled states, over all its element's atoms, and its marks are the means around their 10% and 90% points. Its count includes its share of the bonds, so a formally empty shell has one too.", "Energies are from the Fermi level, and states are counted down to −17 eV. A shell may have gaps between its marks, so its centre is a mean and needn't be a level. Weight in a distant band can pull a mark far out, and the centre too.", "Densities of states are of both spins, and are converged to about 5%, except beside narrow peaks and in dips. Those at the Fermi level are averaged over about 0.1 eV, so beside a steep edge they take in its tail.", "The rest of the states lies in shells that aren't named, such as most elements' outer s, or in no orbital, as between the atoms. Most metals' empty p shells aren't projected on, so their neighbours' counts and shares take in part of that weight.", "The d shell of Sc is wide enough to take in part of the neighbours' states, so its weight in the filled states and at the Fermi level can be too high.", "These states are calculated without spin–orbit coupling, which would split In 5p.", "The remaining notes are on the crystal's structure and ground state.", "r²SCAN can give a metal moments that are too large, or that the real one lacks, and can choose the wrong order."], "values": {"filled_shells": {"Sc 3d": {"electrons_per_atom": 1.9, "centre_eV": -1.32, "lower_mark_eV": -4.4, "upper_mark_eV": -0.2}, "In 5s": {"electrons_per_atom": 1.2, "centre_eV": -5.92, "lower_mark_eV": -7.6, "upper_mark_eV": -3.2}, "In 5p": {"electrons_per_atom": 2.6, "centre_eV": -2.23, "lower_mark_eV": -5.3, "upper_mark_eV": -0.7}, "Ga 4s": {"electrons_per_atom": 1.3, "centre_eV": -6.49, "lower_mark_eV": -7.5, "upper_mark_eV": -4.2}, "Ga 4p": {"electrons_per_atom": 2.7, "centre_eV": -2.07, "lower_mark_eV": -4.1, "upper_mark_eV": -0.8}}, "states_at_the_fermi_level_per_eV_per_atom": 0.69, "mean_states_per_eV_per_atom_in_ranges_from_the_fermi_level": {"−1.5 to 0 eV": 0.72, "−0.3 to 0 eV": 0.82, "0 to 0.3 eV": 0.65, "0 to 1.5 eV": 0.99}, "shares_at_the_fermi_level_percent": {"Sc 3d": 80, "In 5p": 11, "Ga 4p": 3, "In 5s": 1, "the rest": 6}, "states_at_the_fermi_level_per_eV_per_atom_of_its_element": {"Sc 3d": 0.92, "In 5s": 0.013, "In 5p": 0.24, "Ga 4s": 0.009, "Ga 4p": 0.18}}, "structure": {"cell": {"a": 8.823, "b": 4.88, "c": 10.607, "beta": 104.58}, "sites": [["Sc", "2e", 0.0476, 0.25, 0.413], ["Sc", "2e", 0.2739, 0.25, 0.0017], ["Sc", "2e", 0.3638, 0.25, 0.3099], ["Sc", "2e", 0.4089, 0.25, 0.6157], ["Sc", "2e", 0.6479, 0.25, 0.1835], ["Sc", "2e", 0.8395, 0.25, 0.8186], ["In", "2e", 0.1267, 0.25, 0.7137], ["In", "2e", 0.7203, 0.25, 0.5229], ["In", "2e", 0.9702, 0.25, 0.1122], ["Ga", "2e", 0.5543, 0.25, 0.8832]], "relaxed_in": "r²SCAN", "starting_structure": "a calculated one from the Alexandria database"}, "ground_state": {"method": "r²SCAN", "program": "our DFT code", "energy_above_hull_meV_per_atom": 70, "magnetic_order": "ferromagnetic"}, "notes_on_the_results": {"notes": ["Within 1.5 eV of the Fermi level the density of states, per eV and atom and averaged over about 0.1 eV, is highest (1.38) at the upper end of that range. Within 1.5 eV of the Fermi level it is lowest (0.53) at −0.65 eV."]}, "run_times": {"this_property": ["Our DFT code, r²SCAN single point with density of states (20 atoms, 112 k-points, 784-point k-mesh for the density of states, spin-polarised): 4.2 min on 16 vCPUs (AMD EPYC)."]}}